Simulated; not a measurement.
{"formula": "InSiTe3", "space_group": "C2/m", "property": "point defect", "of": {"defect": "O on Te's site", "site": ["Te", "8j", 0.2449, 0.1696, 0.7413]}, "method": {"name": "r²SCAN+rVV10 supercell at one k-point, searched from several starting structures in PBEsol, corrected for its size, and set against HSE06's band edges", "program": "VASP 6.6.1, with our DFT code for the band edges and the permittivity, and pydefect 0.10.1 for the correction"}, "notes": ["Charges from +2 to −2 were calculated, in a supercell of 50 atoms whose images lie 11.9 Å apart. There, at one mean-value k-point, away from Γ, VASP relaxed 20 defect structures with PBEsol, and then, with r²SCAN+rVV10, the best at each charge that the defect held. A relaxation stops, often at its first step in the second functional, once it is predicted to gain under 4 meV more in the first or 8 meV in the second, and that gain is counted. One that runs out of steps may have up to 50 meV left. The size correction (after Kumagai and Oba) uses a static permittivity of 8 to 20 by axis. Of two sites it is on the one that is lowest at a charge of 0, by 0.02 eV in PBEsol. Its other charges were started only there, and on another site its levels may differ.", "O₂ is taken as no richer than at 1000 K and 1 bar, and all else is at 0 K.", "The remaining notes are on the crystal's structure and ground state.", "Without spin–orbit coupling, a narrow gap in r²SCAN+rVV10 of a compound of Sb, Te, Hg or Tl can be too wide as well as too narrow.", "With spin–orbit coupling a gap in r²SCAN+rVV10 is usually too narrow, so it needn't be nearer the real one than the gap without."], "caution": "Some of these results are doubtful; see the notes after them.", "values": {"host_band_gap_eV": 1.1, "stable_charges": [2, 0], "transition_levels": [{"charges": "+2/0", "above_valence_band_eV": 0.48, "below_conduction_band_eV": 0.62}], "formation_energy_with_fermi_level_at_valence_band_top_eV": {"+2": 1.28, "0": 2.23}, "formation_energy_with_fermi_level_in_mid_gap_eV": 2.23, "growth_for_these_energies": {"favours_the_defect": "most", "chemical_potentials_from_elements_at_0_K_eV": {"O": -4.58, "Te": -0.28}, "in_equilibrium_with": ["elemental Si", "solid In₇Te₁₀ from the Materials Project", "solid SiO₂ from the Materials Project"]}}, "structure": {"cell": {"a": 7.067, "b": 12.245, "c": 7.675, "beta": 107.58}, "sites": [["In", "4g", 0, 0.1669, 0], ["Si", "4i", 0.4477, 0, 0.8418], ["Te", "4i", 0.2461, 0, 0.2591], ["Te", "8j", 0.2449, 0.1696, 0.7413]], "relaxed_in": "r²SCAN+rVV10", "starting_structure": "a calculated one from the Alexandria database"}, "ground_state": {"method": "r²SCAN+rVV10", "program": "our DFT code", "energy_above_hull_meV_per_atom": 0, "magnetic_order": "none"}, "notes_on_the_results": {"notes": ["Aligned by the mean electrostatic potential, HSE06's valence-band top lies 0.20 eV below r²SCAN+rVV10's, and its conduction-band bottom 0.13 eV above r²SCAN+rVV10's, whose gap is 0.77 eV with the supercell's settings. These values leave out spin–orbit coupling, which narrows the ground state's gap by 0.14 eV. Unless it is said below, a deep level stays put while those edges move, so its depth changes by that edge's shift.", "The level (+2/0) takes more than one electron at once (negative U), and there the charge +1 lies 0.51 eV higher by a hydrogen-like estimate.", "At a charge of 0, it has 1 Si at 1.62 Å and 1 In at 2.24 Å, where Te had 1 Si at 2.51 Å and 2 In at 3.00 Å (of which 1 In is now 3.35 Å away), and lies 0.9 Å off the site. At a charge of +2, it has 2 Si at 1.67 Å, where Te had 1 Si at 2.51 Å and 2 In at 3.00 Å (of which 2 In are now 3.84 to 3.87 Å away), and lies 2.2 Å off the site, and one Si atom has moved 0.8 Å away from the defect's site.", "At a charge of +2 it has moved so far that it is really an interstitial beside a vacancy. An electron that might trap itself beside it wasn't sought. Only the nearest neighbours are listed, so longer bonds may be left out."], "on_the_method": {"known_error": "This sort of defect wasn't checked systematically, but donors' levels deeper than 0.1 eV were 0.4 eV from measured ones on average, and anion vacancies' 0.6 eV; formation energies were 0.5 eV off for Schottky and Frenkel pairs, nearly all in halides, and a like calculation of neutral oxygen vacancies was 0.8 eV off."}}, "run_times": {"this_property": ["Our DFT code, r²SCAN single point, 2 runs (10 atoms): 6 s (30 k-points) and 16 s (135 k-points) on 4 vCPUs (AMD EPYC).", "Our DFT code, r²SCAN single point with band energies (10 atoms, 80 k-points, bands at 131 k-points): 10 s on 16 vCPUs (AMD EPYC).", "Our DFT code, r²SCAN single point with band energies, 2 runs (10 atoms, 80 k-points): 12 s (bands at 35 k-points) and 12 s (bands at 30 k-points) on 4 vCPUs (AMD EPYC).", "Our DFT code, HSE06 single point with band energies (10 atoms, 48 k-points, bands at 5 k-points): 2.3 min on 16 vCPUs (AMD EPYC).", "Our DFT code, r²SCAN single point with band energies (10 atoms, 4×4×4 k-mesh, bands at 4 k-points): 12 s on 4 vCPUs (AMD EPYC).", "Our DFT code, r²SCAN DFPT Γ-point phonons, permittivity and Born charges with their ground state (10 atoms, 80 k-points, 7×7×7 k-mesh for the density and further k-points of its own for the field's response): 2.3 min on 16 vCPUs (AMD EPYC).", "pydefect, finite-size charge corrections, 16 runs: 2 to 3 s each on 4 vCPUs (AMD EPYC), summing to 34 s.", "Its runs, timed or not, include those on the perfect crystal, and any on an element, but not those behind its hull of competing phases."]}}